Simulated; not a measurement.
{"material": "amorphous SiO₂/largely crystalline HfO₂ with an oxide layer of 50% Sc and 50% Zr", "family": "dipole layers between amorphous silica and largely crystalline hafnia", "design": {"dopant": "Sc", "codopant": "Zr", "share": 50}, "added_cations_1e14_per_cm2": {"Sc": 3.63, "Zr": 3.63}, "method": "Learned potentials made this structure. NEP89 quenched the two films, and PET-MAD relaxed them, and then, with every mass set to 25 u, melted the middle of the stack at 5000 K, held it at 3200 K for 4.5 ps, cooled it to 1400 K in 9 ps and then to 100 K, and relaxed it. r²SCAN at 500 eV (PAW, Γ point, dipole correction) then relaxed it for up to 12 steps, towards 0.12 eV/Å. Atoms tagged 0 stayed where the potentials put them, and those tagged 2 moved as one body. The undoped stacks' and crystalline oxides' values were calculated beforehand in the DFT code, with the same PAW files. A threshold shift is the vacuum step of a blank, which is the same stack with a layer of HfO₂, less this stack's.", "check_against_measurements": "This method missed its check: for six elements, differences between mean shifts were 0.32 V off, where 0.25 was allowed and predicting no change gives 0.44. That supports a large change's direction, and not its size. The other quantities are unchecked. Measured with Sc alone, in other stacks: −0.05 V for a whole film of its oxide, with fixed charge taken out (Adachi et al., ECS Transactions 11(4), 157, 2007). No measured shift was compared for Zr.", "limits": "There is no silicon channel, gate metal or fixed charge, and the layer was put at the interface by hand. The potentials have no explicit long-range electrostatics. PET-MAD's energies favour large dipoles more than r²SCAN's do, so it probably exaggerates differences between layers. The slab's free faces can set its gap. The melt's height is fixed by an assumed volume for each oxide, which the added thickness mostly repeats.", "note": "This is one small glass. Its step scatters from glass to glass by 0.6 to 1.2 V, depending on the layer, so only the mean of many is a prediction. A state's shares are as the DFT code divides it among the atoms, and another division would give other shares.", "zero_of_the_shifts": "The blank only adds HfO₂ to HfO₂, which should shift nothing, yet its vacuum step lies 0.26 ± 0.05 V from that of the stack with no layer, for an unknown cause. So the zero of these shifts is unsure by about that much, and those from the blank were mostly more negative than the measured ones. This layer's mean shift is negative from the blank and positive from the stack with no layer, so the calculation doesn't show which way it moves a threshold.", "threshold_shift_of_all_cells_V": {"mean": -0.01, "standard_error": 0.059, "cells": 127, "mean_from_the_stack_with_no_layer": 0.251}, "r2SCAN": {"vacuum_step_hafnia_less_silica_eV": 0.255, "slab_gap_eV": 2.202, "highest_filled_state_shares": {"O": 0.95, "Si": 0.0, "Hf": 0.05, "Sc": 0.0, "Zr": 0.0}, "lowest_empty_state_shares": {"O": 0.45, "Si": 0.55, "Hf": 0.0, "Sc": 0.0, "Zr": 0.0}, "threshold_shift_V": -1.775, "largest_force_left_eV_per_angstrom": 0.103, "dopants": {"Sc": {"effective_coordination_number": 4.7, "oxygen_bond_angstrom": 2.033, "share_of_its_oxygens_on_Si": 0.41, "share_of_its_oxygens_on_Hf": 0.59}, "Zr": {"effective_coordination_number": 5.83, "oxygen_bond_angstrom": 2.099, "share_of_its_oxygens_on_Si": 0.43, "share_of_its_oxygens_on_Hf": 0.61}}, "Si_O_Si_bridges": 40, "oxygens_on_one_Si": 15, "O_O_bonds": 0}, "structure_from_the_learned_potentials": {"cell_angstrom": [10.5, 10.5, 29.0], "elements": "O Si O Si O O O Si O O Si Si O O Si Si O Si O Si O O O O O O Si O O Si Si O Si O O O O O O O O O Si O Si Si Si Si O O O O O O O O Si Si O O O O Si Si O O Si O O O O Si O O Hf O Hf O O O O O O O Hf Hf O Hf O O O O O O O O O O O Hf O Hf O O O Hf Hf O Hf O Hf O O O O Hf O O O O O Hf Hf Hf O Hf O Hf O O O O O Hf Hf O Hf Hf Hf O Hf O Hf O O O O O O Sc O Zr Sc O Zr Zr Sc Sc O O O O O Zr O O", "tags": "1001101011100111000101100011100111001000000110010111100010001011001111101211211111111112221221112222222121112221222121212221111122212112222111221111111111111111111111", "positions_angstrom": [[5.549, 0.621, 12.495], [8.084, 5.656, 6.626], [2.458, 1.23, 7.822], [8.435, 4.747, 14.934], [4.186, 6.417, 10.012], [4.621, 7.228, 5.531], [2.476, 2.9, 9.89], [8.967, 0.831, 7.21], [3.736, 6.898, 12.65], [6.836, 8.928, 11.01], [2.675, 3.418, 11.435], [7.81, 8.662, 6.827], [7.625, 8.585, 8.46], [8.579, 6.191, 10.928], [3.09, 6.428, 11.271], [6.588, 9.155, 9.48], [8.011, 5.58, 8.254], [2.859, 3.557, 5.793], [8.404, 7.239, 6.299], [10.018, 8.429, 14.131], [5.014, 1.647, 7.268], [8.998, 8.156, 12.87], [8.133, 4.69, 13.314], [6.356, 9.006, 6.195], [0.539, 3.223, 7.99], [4.599, 8.04, 7.994], [7.355, 3.24, 10.414], [8.78, 3.886, 9.828], [9.381, 8.806, 15.643], [5.016, 5.669, 5.945], [3.93, 6.607, 8.42], [8.053, 10.469, 12.787], [1.242, 7.405, 9.27], [2.363, 5.009, 11.401], [9.648, 1.973, 6.261], [4.716, 5.544, 7.523], [0.782, 0.47, 10.844], [10.43, 6.488, 8.978], [6.643, 5.344, 5.861], [5.637, 10.237, 8.784], [2.336, 6.854, 8.178], [2.965, 3.714, 7.404], [6.07, 1.26, 8.415], [6.655, 4.479, 11.2], [7.042, 1.241, 12.684], [10.417, 3.417, 6.472], [4.815, 8.59, 6.465], [8.347, 9.204, 11.832], [9.85, 0.458, 8.504], [9.251, 9.413, 10.524], [0.395, 7.16, 14.5], [1.473, 2.844, 12.371], [1.863, 7.367, 10.765], [3.967, 4.629, 5.198], [7.546, 1.38, 7.768], [0.984, 8.976, 9.07], [4.528, 0.048, 13.686], [3.644, 0.997, 6.68], [3.87, 9.921, 6.25], [9.304, 4.615, 6.241], [4.147, 3.195, 12.029], [1.226, 3.705, 5.489], [9.069, 5.537, 9.504], [7.53, 5.563, 12.072], [8.76, 9.914, 6.422], [3.258, 1.998, 5.433], [0.032, 10.132, 9.74], [1.633, 3.491, 16.422], [6.206, 2.46, 9.505], [7.842, 3.652, 16.014], [0.31, 9.827, 13.904], [2.073, 2.758, 8.356], [6.631, 6.743, 12.67], [3.232, 9.059, 21.98], [8.4, 3.816, 18.423], [8.588, 7.77, 20.254], [1.48, 7.945, 22.266], [1.402, 7.839, 20.096], [1.578, 0.078, 19.631], [10.082, 5.007, 17.849], [8.246, 0.011, 19.283], [3.048, 3.108, 14.482], [4.979, 2.387, 20.227], [5.013, 9.082, 14.139], [3.284, 1.235, 19.718], [3.117, 6.664, 19.529], [1.983, 0.286, 16.541], [10.231, 0.032, 23.369], [8.479, 4.13, 23.795], [4.978, 4.129, 23.802], [3.385, 8.337, 18.289], [8.482, 1.324, 23.744], [1.482, 9.384, 23.792], [6.478, 10.207, 16.722], [10.129, 2.484, 18.234], [3.729, 5.416, 18.042], [10.23, 9.06, 21.979], [8.479, 9.382, 23.795], [4.98, 6.572, 23.745], [3.232, 5.279, 23.371], [10.227, 1.282, 21.784], [3.232, 0.029, 23.371], [1.477, 6.574, 23.738], [8.41, 2.481, 20.125], [1.476, 1.325, 23.741], [10.172, 1.023, 19.598], [10.219, 6.566, 19.473], [10.254, 10.107, 17.865], [6.73, 0.03, 23.371], [3.233, 3.81, 21.98], [8.478, 2.694, 22.269], [4.877, 0.115, 18.959], [6.726, 3.811, 21.981], [3.232, 1.283, 21.789], [4.981, 9.381, 23.798], [1.31, 3.714, 18.415], [6.725, 6.533, 21.789], [0.917, 7.282, 17.653], [6.728, 9.061, 21.979], [1.401, 2.512, 20.146], [10.23, 6.532, 21.784], [8.479, 7.945, 22.268], [6.729, 5.279, 23.373], [0.041, 0.3, 15.772], [5.013, 7.182, 20.131], [8.305, 9.387, 17.547], [6.662, 8.301, 18.418], [5.118, 8.873, 17.445], [1.483, 4.132, 23.794], [3.231, 6.533, 21.787], [4.984, 1.324, 23.747], [6.956, 2.306, 18.038], [8.482, 6.571, 23.739], [5.22, 5.151, 16.803], [6.998, 6.666, 19.658], [10.231, 3.808, 21.979], [4.98, 7.943, 22.27], [1.482, 2.694, 22.267], [10.231, 5.28, 23.368], [0.431, 1.77, 14.517], [6.584, 1.22, 19.658], [8.643, 0.809, 16.194], [4.979, 2.693, 22.271], [6.729, 1.285, 21.787], [3.028, 0.179, 13.176], [5.046, 3.123, 16.321], [8.096, 6.21, 15.53], [5.141, 7.234, 16.203], [4.746, 1.056, 14.994], [1.265, 0.827, 12.72], [8.95, 7.438, 17.887], [3.138, 2.058, 16.208], [4.873, 3.279, 13.862], [6.895, 2.195, 13.979], [6.791, 1.718, 16.049], [10.04, 6.578, 16.309], [1.54, 9.11, 18.245], [1.095, 3.592, 14.394], [6.69, 5.201, 18.166], [3.043, 2.477, 18.204], [10.065, 4.71, 15.071], [5.167, 5.137, 14.656], [1.482, 5.31, 19.632], [5.19, 7.08, 13.987], [7.713, 2.053, 11.457], [8.565, 5.24, 19.852]]}, "structure_after_r2SCAN": {"cell_angstrom": [10.5, 10.5, 29.0], "elements": "O Si O Si O O O Si O O Si Si O O Si Si O Si O Si O O O O O O Si O O Si Si O Si O O O O O O O O O Si O Si Si Si Si O O O O O O O O Si Si O O O O Si Si O O Si O O O O Si O O Hf O Hf O O O O O O O Hf Hf O Hf O O O O O O O O O O O Hf O Hf O O O Hf Hf O Hf O Hf O O O O Hf O O O O O Hf Hf Hf O Hf O Hf O O O O O Hf Hf O Hf Hf Hf O Hf O Hf O O O O O O Sc O Zr Sc O Zr Zr Sc Sc O O O O O Zr O O", "tags": "1001101011100111000101100011100111001000000110010111100010001011001111101211211111111112221221112222222121112221222121212221111122212112222111221111111111111111111111", "positions_angstrom": [[5.661, 0.62, 12.265], [8.084, 5.656, 6.626], [2.458, 1.23, 7.822], [8.538, 4.673, 14.813], [4.19, 6.422, 10.006], [4.621, 7.228, 5.531], [2.529, 2.911, 9.85], [8.967, 0.831, 7.21], [3.746, 6.914, 12.629], [6.881, 8.88, 10.982], [2.766, 3.413, 11.381], [7.81, 8.662, 6.827], [7.625, 8.585, 8.46], [8.632, 6.152, 10.889], [3.097, 6.429, 11.269], [6.561, 9.125, 9.472], [8.011, 5.58, 8.254], [2.859, 3.557, 5.793], [8.404, 7.239, 6.299], [10.182, 8.331, 13.952], [5.014, 1.647, 7.268], [9.067, 8.073, 12.778], [8.218, 4.622, 13.204], [6.356, 9.006, 6.195], [0.539, 3.223, 7.99], [4.599, 8.04, 7.994], [7.432, 3.204, 10.336], [8.846, 3.864, 9.744], [9.557, 8.705, 15.457], [5.016, 5.669, 5.945], [3.93, 6.607, 8.42], [8.128, 10.414, 12.736], [1.239, 7.407, 9.267], [2.411, 4.994, 11.403], [9.648, 1.973, 6.261], [4.716, 5.544, 7.523], [0.828, 0.524, 10.739], [10.43, 6.488, 8.978], [6.643, 5.344, 5.861], [5.637, 10.237, 8.784], [2.336, 6.854, 8.178], [2.965, 3.714, 7.404], [6.07, 1.26, 8.415], [6.725, 4.416, 11.145], [7.155, 1.199, 12.529], [10.417, 3.417, 6.472], [4.815, 8.59, 6.465], [8.392, 9.14, 11.788], [9.85, 0.458, 8.504], [9.296, 9.391, 10.494], [0.559, 7.056, 14.291], [1.564, 2.793, 12.267], [1.855, 7.346, 10.757], [3.967, 4.629, 5.198], [7.546, 1.38, 7.768], [0.984, 8.976, 9.07], [4.658, 0.001, 13.447], [3.644, 0.997, 6.68], [3.87, 9.921, 6.25], [9.304, 4.615, 6.241], [4.258, 3.178, 11.881], [1.226, 3.705, 5.489], [9.104, 5.518, 9.473], [7.584, 5.514, 12.01], [8.76, 9.914, 6.422], [3.258, 1.998, 5.433], [0.042, 10.135, 9.718], [1.729, 3.388, 16.22], [6.216, 2.479, 9.471], [7.966, 3.55, 15.862], [0.453, 9.73, 13.699], [2.073, 2.758, 8.356], [6.683, 6.695, 12.574], [3.31, 8.939, 21.738], [8.496, 3.699, 18.181], [8.655, 7.631, 20.019], [1.558, 7.824, 22.024], [1.461, 7.734, 19.853], [1.683, -0.042, 19.403], [10.183, 4.893, 17.644], [8.349, -0.105, 19.049], [3.16, 3.054, 14.302], [5.071, 2.26, 19.977], [5.203, 9.06, 13.895], [3.38, 1.112, 19.49], [3.176, 6.553, 19.277], [2.099, 0.199, 16.305], [10.309, -0.089, 23.127], [8.557, 4.009, 23.553], [5.056, 4.008, 23.56], [3.46, 8.244, 18.072], [8.56, 1.203, 23.502], [1.56, 9.263, 23.55], [6.557, 10.097, 16.525], [10.236, 2.364, 17.993], [3.779, 5.287, 17.81], [10.308, 8.939, 21.737], [8.557, 9.261, 23.552], [5.058, 6.452, 23.503], [3.31, 5.159, 23.129], [10.305, 1.162, 21.542], [3.31, -0.092, 23.129], [1.555, 6.453, 23.496], [8.491, 2.361, 19.882], [1.554, 1.204, 23.499], [10.284, 0.916, 19.367], [10.297, 6.43, 19.272], [10.37, 10.021, 17.645], [6.808, -0.091, 23.129], [3.311, 3.689, 21.738], [8.556, 2.573, 22.027], [4.982, -0.027, 18.761], [6.804, 3.69, 21.739], [3.31, 1.162, 21.547], [5.059, 9.26, 23.556], [1.413, 3.61, 18.202], [6.803, 6.413, 21.547], [1.134, 7.089, 17.419], [6.806, 8.94, 21.737], [1.488, 2.387, 19.904], [10.308, 6.411, 21.542], [8.557, 7.824, 22.026], [6.807, 5.158, 23.131], [0.149, 0.203, 15.583], [5.089, 7.081, 19.85], [8.423, 9.28, 17.331], [6.825, 8.148, 18.176], [5.233, 8.785, 17.339], [1.561, 4.011, 23.552], [3.309, 6.412, 21.545], [5.062, 1.203, 23.505], [7.047, 2.184, 17.813], [8.56, 6.45, 23.496], [5.298, 5.046, 16.607], [7.076, 6.524, 19.444], [10.309, 3.687, 21.737], [5.058, 7.822, 22.028], [1.56, 2.573, 22.025], [10.309, 5.159, 23.126], [0.54, 1.682, 14.346], [6.695, 1.111, 19.444], [8.736, 0.696, 15.98], [5.057, 2.572, 22.029], [6.807, 1.164, 21.545], [3.168, 0.087, 12.911], [5.151, 3.027, 16.121], [8.214, 6.129, 15.42], [5.208, 7.153, 16.046], [4.846, 0.994, 14.762], [1.384, 0.771, 12.598], [9.166, 7.378, 17.688], [3.243, 1.966, 15.996], [5.0, 3.225, 13.712], [7.003, 2.16, 13.807], [6.89, 1.594, 15.86], [10.217, 6.479, 16.122], [1.616, 8.97, 18.044], [1.193, 3.522, 14.231], [6.765, 5.071, 17.959], [3.142, 2.361, 17.984], [10.168, 4.633, 14.896], [5.282, 5.069, 14.487], [1.568, 5.189, 19.436], [5.26, 7.053, 13.909], [7.858, 1.969, 11.293], [8.648, 5.107, 19.625]]}, "run_times": ["melt and quench of 2 cells with the learned potential PET-MAD, 64 runs (166 atoms): 2,042 to 5,586 s each on 4 vCPUs (AMD EPYC, Intel Xeon).", "r²SCAN relaxation, 128 runs (166 atoms): 121 to 901 s each on 16 vCPUs (AMD EPYC, Intel Xeon).", "HSE06 single point, 4 runs (166 atoms): 577 to 1,641 s each on 16 vCPUs (AMD EPYC, Intel Xeon)."]}